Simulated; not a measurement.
{"formula": "Nb2WSe2S4", "space_group": "Cm", "property": "orbital make-up of the electronic states", "method": {"name": "r²SCAN+rVV10, with Löwdin's projections of the states", "program": "our DFT code", "known_error": "In our tests on 61 crystals, our DFT code and VASP agreed within 0.05 eV on a centre and 1 point on a share nine times in ten, but another choice of orbitals often changes a share by 10 to 60% of itself, and typically moves a centre by 0.1 eV, or by 0.3 for an early metal's d and 0.7 for a metal's p."}, "notes": ["Our DFT code projects the states on free atoms' orbitals, made orthogonal by Löwdin's method, and our own script averages over energy, so counts and shares are approximate.", "The values leave out spin–orbit coupling."], "caution": "The crystal's structure or ground state is in some doubt; see the notes after the results.", "structure": {"cell": {"a": 5.761, "b": 10, "c": 6.513, "beta": 107.13}, "sites": [["Nb", "4b", 0, 0.1652, 0], ["W", "2a", 0.4943, 0, 0.0021], ["Se", "4b", 0.2526, 0.3364, 0.2747], ["S", "2a", 0.0905, 0, 0.7521], ["S", "2a", 0.2534, 0, 0.2483], ["S", "4b", 0.08, 0.3379, 0.7594]], "relaxed_in": "r²SCAN+rVV10", "starting_structure": "a calculated one, made by putting other elements into a structure from the Materials Project or the Crystallography Open Database and relaxing it with the learned potential PET-OMat"}, "values": {"filled_shells": null, "shares_at_the_fermi_level_percent": null}, "ground_state": {"method": "r²SCAN+rVV10", "program": "our DFT code", "energy_above_hull_meV_per_atom": 37, "magnetic_order": "ferromagnetic", "kind_of_order_is_decided_in_this_method": false}, "notes_on_the_results": {"notes": ["A run for this analysis departs from the ground state's: a moment differs by 0.50 μB. So one of the two isn't converged, or they are in different states. For that reason its figures, which follow, don't count as the crystal's values. Filled states per atom, of the shells that this analysis covers, with their centre, and in brackets their mean energies around the 10% and the 90% mark: Nb 4d, 4.1 electrons at −2.82 eV (−8.84 to −0.23); W 5d, 4.8 electrons at −3.06 eV (−8.18 to −0.29); Se 4p, 4.2 electrons at −2.77 eV (−5.16 to −1.02); S 3p, 4.4 electrons at −3.23 eV (−5.30 to −1.16). Energies are from the Fermi level, and states are counted down to −17 eV. A shell may have gaps between its marks, and a little weight in a distant band can pull either one far out.", "A run for this analysis departs from the ground state's: a moment differs by 0.50 μB. So one of the two isn't converged, or they are in different states. For that reason its figures, which follow, don't count as the crystal's values. States at the Fermi level, per eV and per atom of each element: Nb 4d 1.332, W 5d 1.230, Se 4p 0.203 and S 3p 0.216. So the states there are 49% Nb 4d, 23% W 5d, 8% Se 4p, 16% S 3p and 4% in other orbitals. All the states, of both spins, per eV and atom: 0.599 at the Fermi level. Below it they average 0.861 over 0.3 eV and 0.653 over 1.5 eV, and above it 0.436 and 0.148. Within 1.5 eV of the Fermi level, and averaged over about 0.1 eV, that density is highest (1.11) at −1.45 eV, and stays above half of that from −2.03 to −1.07 eV, which reaches beyond those 1.5 eV. It is lowest (0.000) at the upper end of that range.", "The remaining notes are on the crystal's structure and ground state.", "DFT often gives a metal weak moments that the real one lacks, so this one's may not be real."]}, "run_times": {"this_property": ["Our DFT code, r²SCAN+rVV10 single point with density of states, 4 runs (9 atoms, 2,156-point k-mesh for the density of states, spin-polarised): from 2.6 min (384 k-points) to 4.7 min (1,089 k-points) on 16 vCPUs (AMD EPYC), summing to 15 min."]}}